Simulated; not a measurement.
{"formula": "Pb4Zr3TiO12", "space_group": "Cm", "property": "Seebeck coefficient against doping and temperature", "of": {"carriers": "holes"}, "method": {"name": "Boltzmann equation at a constant relaxation time, on HSE06's bands with spin–orbit coupling, as our own script fitted them to its levels and r²SCAN's", "program": "The DFT code and BoltzTraP2 26.3.1", "known_error": "In our only tests with gaps over 1 eV in r²SCAN, on three oxides and TiCoSb, whose gaps reach 2.2 eV, it fell short of all 14 measured coefficients, typically by a third. Our checks add no k-points between the lines that a note describes, so a value can occasionally be off by several times what they show, above all where many bands cross near an edge, as in a supercell."}, "notes": ["Each mass is that of one parabolic band with as many holes and the same conductivity or Seebeck coefficient.", "The values without an axis are for grains of all orientations side by side. In so low a symmetry the axes are the conductivity's principal ones, which are found anew at each doping and temperature.", "While one sign of carrier conducts, the coefficient depends on how the relaxation time changes with energy, and not on its length. The second set of values has scattering in proportion to the density of states, which in doped crystals missed measurements by more, nearly always falling short, and sometimes had the wrong sign.", "Doping only moves the Fermi level in the static crystal's bands, which is crude at 10²¹ per cm³. Phonon drag and polarons are left out, and whether the crystal can be so doped or so heated isn't calculated.", "The remaining notes are on the crystal's structure and ground state.", "In a wide-gap oxide of Ti, V, Nb, Ta, Mo or W, the gap in r²SCAN is typically 0 to 15% below the measured edge of absorption, by our tests.", "With spin–orbit coupling a gap in r²SCAN is usually too narrow, so it needn't be nearer the real one than the gap without."], "caution": "Some of these results are doubtful; see the notes after them.", "structure": {"cell": {"a": 11.717, "b": 11.62, "c": 4.187, "beta": 91.04}, "sites": [["Pb", "2a", 0, 0, 0], ["Pb", "2a", 0.4882, 0, 0.0007], ["Pb", "4b", 0.2388, 0.2431, 0.9941], ["Zr", "2a", 0.7169, 0, 0.5518], ["Zr", "4b", 0.4684, 0.2524, 0.5506], ["Ti", "2a", 0.2217, 0, 0.5313], ["O", "2a", 0.2031, 0, 0.1003], ["O", "2a", 0.697, 0, 0.0725], ["O", "4b", 0.0772, 0.3811, 0.5991], ["O", "4b", 0.085, 0.1171, 0.6028], ["O", "4b", 0.324, 0.1224, 0.5955], ["O", "4b", 0.3277, 0.3656, 0.5997], ["O", "4b", 0.4475, 0.2468, 0.0699]], "relaxed_in": "r²SCAN", "starting_structure": "a calculated one from the Open Quantum Materials Database"}, "values": {"net_doping_per_cm3": [1e+18, 1e+19, 1e+20, 1e+21], "seebeck_coefficient_microvolt_per_K": {"300 K": [555, 358, 172, 61], "600 K": [657, 459, 267, 115], "900 K": [719, 520, 325, 150]}, "seebeck_coefficient_with_scattering_by_density_of_states_microvolt_per_K": {"300 K": [503, 306, 124, 24], "600 K": [587, 390, 198, 62], "900 K": [644, 446, 252, 90]}, "seebeck_coefficient_by_axis_microvolt_per_K": {"best conducting": {"300 K": [553, 356, 168, 55], "600 K": [647, 449, 256, 108], "900 K": [709, 511, 316, 145]}, "second": {"300 K": [552, 355, 169, 61], "600 K": [649, 451, 259, 121], "900 K": [715, 517, 323, 158]}, "third": {"300 K": [564, 367, 189, 68], "600 K": [687, 489, 296, 117], "900 K": [739, 541, 343, 148]}}, "conductivity_over_relaxation_time_1e18_per_ohm_m_s": {"300 K": [0.033, 0.33, 3.4, 30], "600 K": [0.033, 0.33, 3.2, 30], "900 K": [0.031, 0.31, 3.0, 28]}, "conductivity_over_relaxation_time_by_axis_1e18_per_ohm_m_s": {"best conducting": {"300 K": [0.042, 0.43, 4.4, 34], "600 K": [0.04, 0.4, 4.0, 33], "900 K": [0.036, 0.36, 3.6, 31]}, "second": {"300 K": [0.037, 0.38, 3.8, 31], "600 K": [0.036, 0.36, 3.5, 32], "900 K": [0.033, 0.33, 3.2, 31]}, "third": {"300 K": [0.018, 0.19, 1.9, 25], "600 K": [0.022, 0.22, 2.2, 25], "900 K": [0.023, 0.23, 2.4, 23]}}, "fermi_level_below_the_valence_band_top_eV": {"300 K": [-0.1, -0.04, 0.04, 0.2], "600 K": [-0.26, -0.14, -0.01, 0.19], "900 K": [-0.44, -0.26, -0.08, 0.16]}, "conductivity_mass_in_electron_masses": {"300 K": [0.86, 0.86, 0.84, 0.94], "600 K": [0.87, 0.87, 0.87, 0.94], "900 K": [0.92, 0.92, 0.93, 0.99]}, "seebeck_mass_in_electron_masses": {"300 K": [1.6, 1.6, 1.6, 2.1], "600 K": [1.8, 1.8, 1.8, 2.1], "900 K": [1.9, 1.9, 1.9, 2.0]}, "highest_power_factor_over_relaxation_time_1e10_W_per_m_K2_s": {"300 K": null, "600 K": 39, "900 K": 64}, "doping_at_that_power_factor_per_cm3": {"300 K": null, "600 K": 1e+21, "900 K": 1e+21}, "seebeck_coefficient_at_that_power_factor_microvolt_per_K": {"300 K": null, "600 K": 115, "900 K": 150}, "with_a_coefficient_of_at_least_100_microvolt_per_K": {"highest_power_factor_over_relaxation_time_1e10_W_per_m_K2_s": {"300 K": 11}, "doping_at_that_power_factor_per_cm3": {"300 K": 3e+20}, "seebeck_coefficient_at_that_power_factor_microvolt_per_K": {"300 K": 101}}, "gap_of_these_bands_eV": 3.73}, "ground_state": {"method": "r²SCAN", "program": "dft", "energy_above_hull_meV_per_atom": 34, "magnetic_order": "none"}, "notes_on_the_results": {"notes": ["The bands are r²SCAN's, corrected by a fit to HSE06's own levels at 48 k-points. Near the edges the fit misses a point that is left out of it by about 8 meV, on average.", "The bands have a gap of 3.73 eV, against a gap of 3.11 eV in r²SCAN with spin–orbit coupling.", "Within 0.3 eV of their top, the valence bands have maxima at Γ (one valley, shared by 2 bands) and at the zone-boundary point k = (0, 0, 0.5) (one valley, 0.12 eV lower). Here k is in the reciprocal axes of the conventional cell. Valleys with a barrier of under 15 meV between them count as one. Where two bands cross, the interpolation can make the crossing look like a valley.", "The sums count the calculated bands' states within 1.2 eV of the band edges, with BoltzTraP2's limit on the Fermi function's argument (fd._FD_XMAX) set to 60. For the second set, our script finds the mean squared velocity at each energy in bins of 0.005 meV, on up to eight randomly shifted k-meshes.", "BoltzTraP2 interpolated the bands from 4,641 k-points that symmetry leaves distinct, and misses further points near the edges by about 1 meV. The crystal's lattice planes lie up to 8.3 Å apart, so each k-point near a band edge was put on a line of 16 across the zone, at right angles to those planes. As a check, the sums were repeated with lines of half as many, with other random shifts. That changes the given tables of Seebeck coefficients and conductivities by 2% or less, with a coefficient's size taken as at least 86 μV/K and at most 500. Any that it changes by over 5%, or doesn't give, is null, as is an axis's coefficient wherever its conductivity is. So is any mass or power factor that rests on one, or itself changes by over 10%, or whose best doping isn't settled.", "The highest power factor is sought among the dopings of 10¹⁷ to 10²¹ per cm³ that give the coefficient the carriers' own sign, and leave the Fermi level within 0.5 eV of the gap. At 600 and 900 K it is still rising at one of those limits."]}, "run_times": {"this_property": ["r²SCAN+SOC single point with band energies, 61 runs (20 atoms, 40 k-points): from 27 s (bands at 6 k-points) to 5.3 min (bands at 83 k-points) on 16 vCPUs, summing to 2.5 h.", "Gaussian-process model of a hybrid's correction to the bands, 4 runs: 2 to 8 s each on 4 vCPUs (Intel Xeon), summing to 19 s.", "HSE06+SOC single point with band energies, 4 runs (20 atoms, 12 k-points, light settings): from 5.2 min (bands at 9 k-points) to 7.4 min (bands at 12 k-points) on 16 vCPUs (AMD EPYC), summing to 25 min.", "BoltzTraP2, band interpolation and Boltzmann transport (20 atoms, 30 bands, 4,641 irreducible k-points): 5.3 min on 16 vCPUs (AMD EPYC).", "BoltzTraP2, band interpolation and Boltzmann transport (20 atoms, 30 bands, 2,221 irreducible k-points): 4.7 min on 4 vCPUs (AMD EPYC).", "BoltzTraP2, band interpolation and search for valleys (20 atoms, 30 bands, 415 irreducible k-points): 49 s on 4 vCPUs (AMD EPYC).", "Together these used 49 vCPU-hours."]}}